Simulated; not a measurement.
{"formula": "ZnGeAs2", "space_group": "P-4m2", "property": "relaxed structure and formation energy", "method": {"name": "r²SCAN", "program": "dft", "known_error": "On compounds other than oxides and halides in our tests, it missed measured formation enthalpies by 0.06 eV per atom and volumes by 1.6% on average. Its competing phases and elements may have used any of our builds. Put on one zero, their energies agreed within 0.13 meV per atom in nine of ten, but about one magnetic run in fifty ended in another state."}, "notes": ["A learned potential took the relaxation's first steps, and DFT finished it. No distortion of lower symmetry was looked for, except any that an order of spins or orbitals brings, so the crystal may be unstable against one.", "The hull is built from a list of measured and predicted phases of these elements, in the same method. Most of those were relaxed by a learned potential and then loosely by DFT, which in a few left the potential's cell as it was.", "The formation energy is relative to hcp Zn, diamond Ge and black As (not its usual form).", "The relaxed crystal is itself among the listed phases, one from the Materials Project."], "caution": "Some of these results are doubtful; see the notes after them.", "values": {"formation_energy_eV_per_atom": -0.202, "energy_above_hull_meV_per_atom": 27, "cohesive_energy_eV_per_atom": 2.97, "band_gap_eV": 0.0, "states_at_fermi_level_per_eV_per_atom": 0.02, "unenhanced_sommerfeld_coefficient_mJ_per_K2_per_mol_of_atoms": 0.06, "density_g_per_cm3": 5.31, "volume_Å3_per_atom": 22.52, "magnetic_order": "none", "dimensions_of_bonding": 3, "is_polar": false, "nearest_neighbours_Å": {"Zn–As": 2.42, "Ge–As": 2.47}, "neighbours": {"Zn": "4 As at 2.42 Å [ZnAs₄ tetrahedron]", "Ge": "4 As at 2.47 Å [GeAs₄ tetrahedron]", "As": "2 Zn at 2.42 Å and 2 Ge at 2.47 Å"}, "shortest_distances_of_other_pairs_Å": {"Zn–Zn": 3.98, "Ge–Ge": 3.98}, "lowest_mixture_of_other_formulas": [{"formula": "ZnAs2", "space_group": "P2_1/c", "share_of_atoms": 0.75, "formation_energy_eV_per_atom": -0.223, "structure_is_from": "the Materials Project"}, {"formula": "Ge", "share_of_atoms": 0.25}], "energy_above_that_mixture_meV_per_atom": -34}, "measured": ["Measured on ZnGeAs2 (I-42d): band gap 1.15 eV.", "Measured on ZnGeAs2 (chalcopyrite, I-42d): band gap 1.16 eV.", "Measured on ZnGeAs2 (chalcopyrite, I-42d): density 5.32 g/cm³.", "Measured on ZnGeAs2 (I-42d): formation enthalpy -0.19 eV/atom.", "Measured on ZnGeAs2 (I-42d): formation enthalpy -73.2 kJ/mol.", "Measured on ZnGeAs2 (I-42d): volume 22.40 Å³/atom (diffraction)."], "structure": {"cell": {"a": 3.98, "c": 5.685}, "sites": [["Zn", "1a", 0, 0, 0], ["Ge", "1c", 0.5, 0.5, 0.5], ["As", "2g", 0, 0.5, 0.2435]], "relaxed_in": "r²SCAN", "before_relaxation": {"source": "a calculated one from the Materials Project", "space_group": "P-4m2", "cell": {"a": 4.046, "c": 5.752}, "sites": [["Zn", "1a", 0, 0, 0], ["Ge", "1c", 0.5, 0.5, 0.5], ["As", "2g", 0, 0.5, 0.2425]]}}, "notes_on_the_results": {"notes": ["The states at the Fermi level are averaged over about 0.1 eV. Its bands overlap so little that this average may be what gives it most of them, so they and the Sommerfeld coefficient are only rough.", "Through its 4 As, Zn shares corners with 4 Zn (Zn–As–Zn 110°) and 8 Ge. Through its 4 As, Ge shares corners with 8 Zn and 4 Ge (Ge–As–Ge 108°).", "The crystal lies 27 meV per atom above another structure of this formula, a measured one (COD 2310650) in space group I-42d. That structure has a formation energy of −0.229 eV per atom and 22.5 Å³ per atom, and is listed with 8 atoms in its primitive cell. On its own mesh of k-points, that structure's gap is 0.6 eV in r²SCAN (a full calculation, which looks between those k-points, may find it up to 1 eV narrower, or closed).", "No moments survive from a start with parallel spins.", "It has no gap, as the valence and conduction bands overlap, by at least 0.18 eV.", "Its bands, in r²SCAN, touch or overlap only slightly, and that functional can close a real gap."]}, "run_times": {"relaxation_and_ground_state": ["The learned potential PET-MAD, first guess at the structure, which DFT may not use (4 atoms): 8 s on 4 vCPUs (AMD EPYC).", "r²SCAN single point, 3 runs (4 atoms): from 6 s (384 k-points, light settings) to 11 s (384 k-points, spin-polarised, light settings) on 4 vCPUs (AMD EPYC), summing to 25 s.", "r²SCAN relaxation (4 atoms, 392 k-points, 5 steps): 11 s on 4 vCPUs (AMD EPYC).", "r²SCAN relaxation (4 atoms, 2,304 k-points, 4 steps): 13 s on 16 vCPUs (AMD EPYC).", "r²SCAN single point with band energies, 3 runs (4 atoms, 490 k-points): from 10 s (bands at 22 k-points) to 16 s (bands at 233 k-points) on 4 vCPUs (AMD EPYC), summing to 38 s.", "r²SCAN single point with band energies (4 atoms, 490 k-points, bands at 696 k-points): 10 s on 16 vCPUs (AMD EPYC).", "Together these used 12 vCPU-minutes."]}}